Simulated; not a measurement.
{"formula": "SrZn2P2", "space_group": "P-3m1", "property": "phonon spectrum", "method": {"name": "harmonic phonons by finite displacements in r²SCAN", "program": "The DFT code for the forces and phonopy 4.13 for the interpolation, with our own scripts for the force constants and sums", "known_error": "In our tests of r²SCAN on insulators without moments, the highest optical frequency at Γ, without any longitudinal shift, was typically 1.3% from the measured one (91 crystals) and the entropy at 298 K 1.2% (62), with nine in ten within about 6 and 4%, but one soft polar mode was 30% too low."}, "notes": ["The force constants are from frozen waves at 8 distinct wavevectors, on a superlattice that is at least 14 Å across.", "The LO–TO splitting is from Born charges and ε∞ found by perturbation theory with r²SCAN.", "The optical frequencies at Γ are without the shift of the longitudinal modes.", "The sums over the modes are given whether or not the crystal survives to each temperature, and leave out anharmonicity and thermal expansion.", "An instability between the calculated wavevectors could be missed, as could a weak one to a uniform strain.", "The Debye temperature is that of a Debye spectrum with the same mean frequency, and can lie far from the usual one, which rests on the sound waves.", "The dispersion's lines are in the reciprocal axes of the conventional cell, and run from Γ up to the wave that doubles the primitive cell. A point with * is interpolated, which is least sure for the lowest branches, and can make a real mode imaginary. At ζ = 0 the longitudinal modes have their shift for that direction."], "structure": {"cell": {"a": 4.08, "c": 7.103}, "sites": [["Sr", "1a", 0, 0, 0], ["Zn", "2d", "1/3", "2/3", 0.3708], ["P", "2d", "1/3", "2/3", 0.7243]], "relaxed_in": "r²SCAN", "starting_structure": "a calculated one from the Materials Project"}, "values": {"has_imaginary_modes": false, "highest_frequency_cm-1": 323, "optical_frequencies_at_gamma_cm-1": [86, 86, 116, 116, 135, 172, 222, 257, 257, 267, 267, 303], "highest_longitudinal_frequency_at_gamma_cm-1": 321, "frequencies_at_zone_boundary_cm-1": {"A": [51, 51, 71, 71, 105, 118, 118, 126, 152, 258, 258, 266, 266, 296, 315], "L": [83, 88, 105, 112, 115, 123, 135, 157, 182, 248, 263, 269, 280, 310, 314], "M": [89, 103, 104, 108, 120, 121, 128, 158, 177, 253, 269, 269, 280, 307, 316]}, "dispersion_cm-1": {"(ζ, 0, 0)": {"ζ = 0": [0, 0, 0, 86, 86, 116, 117, 135, 172, 222, 257, 267, 267, 303, 321], "ζ = 1/8*": [35, 39, 66, 93, 101, 115, 119, 134, 166, 219, 259, 270, 280, 300, 320], "ζ = 1/4": [66, 67, 104, 112, 115, 120, 123, 133, 159, 224, 264, 274, 291, 300, 320], "ζ = 3/8*": [82, 92, 106, 109, 119, 122, 130, 153, 167, 240, 268, 278, 279, 307, 318], "ζ = 1/2": [89, 103, 104, 108, 120, 121, 128, 158, 177, 253, 269, 269, 280, 307, 316]}, "(ζ, ζ, 0)": {"ζ = 0": [0, 0, 0, 86, 86, 116, 117, 135, 172, 222, 257, 267, 267, 303, 321], "ζ = 1/6*": [72, 83, 110, 113, 117, 119, 131, 133, 156, 227, 271, 277, 290, 301, 317], "ζ = 1/4": [96, 100, 112, 117, 117, 125, 130, 156, 159, 241, 269, 285, 290, 304, 319], "ζ = 1/3*": [100, 112, 113, 113, 119, 119, 133, 161, 161, 254, 254, 293, 293, 302, 323], "ζ = 1/2": [89, 103, 104, 108, 120, 121, 128, 158, 177, 253, 269, 269, 280, 307, 316]}, "(0, 0, ζ)": {"ζ = 0": [0, 0, 0, 86, 86, 116, 116, 135, 184, 257, 257, 267, 267, 303, 303], "ζ = 1/8*": [16, 16, 32, 85, 85, 116, 116, 135, 181, 257, 257, 267, 267, 300, 307], "ζ = 1/4*": [32, 32, 62, 81, 81, 117, 117, 134, 171, 257, 257, 267, 267, 298, 311], "ζ = 3/8*": [45, 45, 75, 75, 89, 118, 118, 131, 158, 258, 258, 267, 267, 297, 314], "ζ = 1/2": [51, 51, 71, 71, 105, 118, 118, 126, 152, 258, 258, 266, 266, 296, 315]}}, "density_of_states": {"bin_width_cm-1": 20, "percent_of_modes": [0, 0, 1, 3, 11, 16, 17, 7, 4, 0, 0, 2, 5, 12, 7, 13, 0]}, "mean_frequency_cm-1": 183, "mean_frequency_by_element_cm-1": {"Sr": 123, "Zn": 133, "P": 263}, "debye_temperature_of_the_mean_frequency_K": 351, "widest_gap_cm-1": 35, "branch_groups": [{"branches": 9, "range_cm-1": [0, 184], "kinetic_energy_percent": {"Zn": 60, "Sr": 32}}, {"branches": 6, "range_cm-1": [219, 323], "kinetic_energy_percent": {"P": 88, "Zn": 10}}], "zero_point_energy_meV_per_atom": 34.0, "vibrational_free_energy_meV_per_atom": {"50 K": 34, "100 K": 30, "200 K": 13, "298 K": -16, "600 K": -145, "1000 K": -375}, "vibrational_entropy_J_per_K_mol_atoms": {"50 K": 2.9, "100 K": 10.3, "200 K": 23.0, "298 K": 31.9, "600 K": 48.7, "1000 K": 61.3}, "isochoric_heat_capacity_J_per_K_mol_atoms": {"50 K": 6.7, "100 K": 14.8, "200 K": 21.2, "298 K": 23.1, "600 K": 24.5, "1000 K": 24.8}, "isochoric_specific_heat_at_298_K_J_per_g_K": 0.412, "mean_on_site_force_constant_N_per_m": {"Sr": 86, "Zn": 79, "P": 133}, "rms_displacement_along_one_axis_at_298_K_Å": {"Sr": 0.087, "Zn": 0.097, "P": 0.081}, "rms_displacement_along_one_axis_at_0_K_Å": {"Sr": 0.041, "Zn": 0.047, "P": 0.049}, "rms_displacement_by_axis_at_298_K_Å": {"Sr": {"c": 0.09, "perpendicular to c": 0.085}, "Zn": {"c": 0.099, "perpendicular to c": 0.096}, "P": {"c": 0.083, "perpendicular to c": 0.08}}}, "measured": ["Measured on SrZn2P2 (P-3m1): highest zone-centre phonon 313 cm⁻¹ (film, Raman)."], "ground_state": {"method": "r²SCAN", "program": "dft", "energy_above_hull_meV_per_atom": 0, "magnetic_order": "none"}, "notes_on_the_results": {"notes": ["The zone's boundary is listed only where a wave doubles the cell. The softest mode there has 40% of its kinetic energy on Zn, 39% on Sr and 21% on P, and moves the atoms mostly perpendicular to c. Sr moves furthest.", "The remaining notes are on the crystal's structure and ground state.", "At its size, the gap in r²SCAN is typically 20 to 40% too narrow, by our tests, and can be under half the real one."]}, "run_times": {"this_property": ["r²SCAN single point, 23 runs: from 7 s (5 atoms, 288 k-points) to 39 s (10 atoms, 144 k-points) on 4 vCPUs (AMD EPYC), summing to 9.2 min.", "r²SCAN single point, 18 runs (20 atoms, 72 k-points): 16 to 29 s each on 16 vCPUs (AMD EPYC), summing to 6.4 min.", "r²SCAN DFPT permittivity and Born charges with their ground state (5 atoms, 243 k-points, 1,125-point k-mesh for the density and further k-points of its own for the field's response): 59 s on 4 vCPUs (AMD EPYC).", "phonopy, phonon spectrum and thermal properties from given force constants (5 atoms): 2 s on 4 vCPUs (AMD EPYC).", "phonopy, phonon density of states from given force constants (5 atoms): 2 s on 4 vCPUs (AMD EPYC).", "phonopy, phonon dispersion from given force constants (5 atoms): 2 s on 4 vCPUs (AMD EPYC).", "Together these used 2.4 vCPU-hours."]}}